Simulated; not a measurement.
{"film": "amorphous In–Ga–Zn oxide (In:Ga:Zn = 3:1:1)", "defect": "one N in place of an O", "series": "N atoms in place of O in amorphous In–Ga–Zn oxide (In:Ga:Zn = 3:1:1), from site to site", "method": "Plane-wave PAW DFT in our DFT code, at the one k-point (¼, ¼, ¼) and at the film's own fixed lattice. r²SCAN found the structures, with the middle of a smooth cutoff at 330 eV in the searches and then at 540 eV. HSE06, DD-PBE0 and HISS are single points at those structures, at 510 eV. DD-PBE0 has 1/ε∞ = 0.26 of exact exchange, by the film's calculated ε∞, and HISS is a double range-separated hybrid. An even number of electrons was relaxed without spin, and then tested for a lower magnetic state in r²SCAN, but not in the hybrids. \"HSE06, relaxed\" is no single point, but has each structure converged again in HSE06. At each charge DFT relaxed starting structures about the site. Where a first round of those gave a form of the wanted sort, with an even number of electrons, a learned potential proposed more. The lowest form of that sort was taken, which needn't be the lowest in the cell. Where hops were searched, it then settled, step by step, into any lower minimum that it reaches with its charge kept, either over less than 0.2 eV or, if that minimum is no hop away, by a way no higher than its lowest hop. The film wasn't annealed about it. At −1 it's the ion N³⁻ at the chosen O's site, or within 2.5 Å of it. At 0 that N has one hole, and at +1 it's bonded to a neighbouring O, wherever the two then lie. A lone N with two holes, or one that is bonded to several O, wasn't searched. A single hole counts as trapped if two atoms have at least 0.45 of its spin in r²SCAN, by Hirshfeld's moments. r²SCAN tends to spread a hole, and to distort the film too little about it. It may find none where a hybrid would, and the hybrids' single points may bind one too weakly. That, or a missed form, would make the correlation energy U too low. A formation energy has the Fermi level at the same method's conduction edge, counts N from ½N₂ and O from ½O₂ at rest, and has Kumagai and Oba's correction for a charge's images. A level (q/q′) is the Fermi level at which those charges' lowest forms tie. Unless they say otherwise, levels are counted from the same method's conduction edge in the perfect cell, with its atoms at rest, so a positive one is in the band. The valence edge is that cell's highest filled level, and a level under it means that the holes would rather be in the band. Two charges' forms may lie at different places, and what is calculated from both then includes the energy of that move. The edges are from a 2×2×2 mesh through Γ. Electrons that spread over more than a quarter of the atoms are the band's, and give no value. Atoms' charges and spins, lengths and harmonic wavenumbers are r²SCAN's, the last with all but the defect's own atoms held. A free energy adds the ideal gases, those atoms' modes and an O₂'s spin states, less the chosen O's three modes for each O of the film that those atoms include or replace, and no other change in the film's vibrations or edges. To see whether the glass itself had relaxed, each of r²SCAN's forms was undone and relaxed, which can miss a gain. A form one hop away wasn't, and may include one. It's the end of a hop that was recorded, and others may end lower. In, Ga and Zn count as bonded to O, F or N within 2.65, 2.35 and 2.5 Å, and to Cl within 0.35 more. Two anions are bonded within 2.1 Å, or 2.3 with Cl. A metal's count of O leaves out an added O₂. Its bond to O is broken or made if it passes that length by 0.15 Å on both sides. Coordinates are in Å from the middle of the defect's anions, or from the O that has most of a lone hole, as are a form's distances to the chosen site and to other forms. The film's change leaves out any atom that is added or taken out, with its bonds.", "film's_making": "The film is modelled by 8 cubic, periodic and stoichiometric cells of 168 atoms, with no surface and no hydrogen of their own. A learned potential cooled each from a melt, at 10 K/ps from 1,900 to 700 K, at no pressure. r²SCAN relaxed the cells to zero pressure, though a cube keeps a shear stress of about 1 GPa, and aged them: it put a vacancy (neutral, and +2) or a proton at each O, or a hydride beside each metal atom, relaxed, undid that and relaxed again, and kept any form that was over 0.04 eV lower with no O–O or metal–metal bond. A wider search can still find lower ones. A sputtered or ALD film isn't made so, and its structure may differ.", "known_errors": "At 30 sites of ten such defects in three compositions, r²SCAN's search was repeated with up to twice the starts and other random shakes. Of their 55 forms, 51 kept their energy within 0.05 eV. The other four differed by 0.3 to 0.5 eV (20 to 35% of r²SCAN's mean gap), two each way, so a search can miss a lower form. In cells four times as large, relaxed again in r²SCAN at the lower cutoff and with no new search, 55 formation energies moved by 0.13 eV, and 39 levels by 0.12 (root mean squares; both about 9% of that gap). Those of charged added O, of two holes and of two trapped electrons moved by up to 0.5. At the same structures, 16 r²SCAN levels differed in VASP by 0.04 eV, and 47 formation energies by 0.08 (root mean squares; 3 and 6% of that gap). From each method's conduction edge, 27 two-electron levels of added O, and of N, F or Cl in an O's place, lay on average 0.60 eV higher in r²SCAN than in the RPA with G₀W₀'s edge, and 0.42 higher in HSE06 (20 and 14% of G₀W₀'s gap). DD-PBE0's and HISS's differed from the RPA's by 2 and 4% of it (root mean squares).", "lab_check": "No energy or level of this defect in an amorphous film was compared with a measurement, so those and their trends with composition are unchecked. In crystals, the enthalpies of making Zn₃N₂, GaN and InN from their metals' oxides and N₂, with O₂ given off, were compared with measured ones, at 298 K and with r²SCAN's harmonic modes. HSE06's were 8% too low (0.39 eV for each N; a root mean square), which misses our bar of 0.2 eV, DD-PBE0's 8%, r²SCAN's 6% and HISS's 3%. HSE06's changes between metals were off by 22% of the measured changes, within our bar of 50%. In crystalline ZnO, the (0/−1) level's depth under the conduction edge was compared with a measured optical threshold. HSE06's was 45% too shallow (0.95 eV), which misses our bar of 0.3 eV, r²SCAN's 72%, DD-PBE0's 30% and HISS's 27%, though a threshold can overstate a level's depth. There HSE06 puts most of the neutral form's hole on N, as is observed. The level's change between oxides is unchecked. HSE06's gap of amorphous InGaZnO₄ is 21% under measured ones, and DD-PBE0's and HISS's are 8 to 9% over.", "cell": {"atoms": "In42 Ga14 Zn14 O98", "side_Å": 12.97, "film's_density_g/cm³": 6.27}, "site": "cell 8, site 148 (InGa2), an O that was chosen at random, apart from its cell's others", "that_O_in_the_perfect_film": {"its_metals_(and_how_many_O_each_has)": "Ga at 1.85 Å (5 O), Ga at 1.95 Å (6 O), In at 2.16 Å (5 O)", "Bader_charge_e": -1.3, "electron's_potential_energy_over_the_mean_at_O_eV": 0.75, "atoms_within_3.5_Å_of_it_xyz": "O 0.00 0.00 0.00; Ga -1.16 1.21 0.79; Ga -0.64 -0.01 -1.84; In 1.52 -1.38 0.66; O -2.14 -1.01 -1.19; O -1.37 2.05 -1.03; O 1.04 1.03 -2.39; O -1.05 0.63 2.67; O 2.98 0.14 0.25; O 0.27 -3.01 0.02; O 0.22 -1.71 -2.51; O 1.38 2.79 0.20; O -3.10 0.78 1.02; O 1.82 -1.03 2.68; In 2.96 -0.03 -1.84"}, "cell's_gap_eV": {"r²SCAN": 0.95, "HSE06": 2.0, "DD-PBE0": 2.79, "HISS": 2.9, "HSE06, relaxed": 2.06}, "calculated_static_permittivity_in_the_correction": 13.9, "charges": [{"charge": "+1", "starting_structures": "33", "it_is": "N bonded to an O", "bonds": ["O–N at 1.524 Å"], "its_anions": [{"atom": "O", "its_metals_(and_how_many_O_each_has)": "Zn at 2.06 Å (4 O), In at 2.19 Å (6 O)", "Bader_charge_e": -0.88}, {"atom": "N", "its_metals_(and_how_many_O_each_has)": "Ga at 1.91 Å (3 O), Ga at 1.95 Å (4 O), In at 2.38 Å (4 O)", "Bader_charge_e": -0.91}], "from_the_chosen_site_Å": 1.4, "film's_change": {"furthest_move": "O by 0.87 Å", "move_over_0.5_Å": "1 O", "bonds_broken": "1 Ga–O", "bonds_made": "1 Zn–O"}, "atoms_within_3.5_Å_xyz": "O -0.61 -0.45 -0.08; N 0.61 0.45 0.08; Ga 0.82 0.68 -1.81; Ga -0.09 1.97 1.08; In -0.12 -2.22 -1.29; Zn -2.37 0.10 -0.99; In 2.51 -0.71 0.91; O -1.97 1.49 1.38; O 1.35 -1.05 -2.29; O 1.46 -2.47 0.33; O -0.74 1.27 -2.60; Zn -0.08 -2.74 1.56; O 0.15 1.29 2.93; O -0.36 3.15 -0.66; O -0.35 -1.52 2.91; In -1.67 0.04 2.87; O -1.42 -3.07 0.12", "its_own_atoms'_wavenumbers_cm⁻¹": [766, 693, 546, 434, 313, 290], "formation_energy_eV": {"r²SCAN": 4.15, "HSE06": 4.25, "DD-PBE0": 4.6, "HISS": 4.85, "HSE06, relaxed": 4.27}, "of_which_the_images'_correction_in_r²SCAN_eV": 0.12, "to_add_for_a_free_energy_eV": {"against": "1 bar of N₂ and 0.2 bar of O₂", "100 °C": -0.06}}, {"charge": "0", "starting_structures": "7, of which 1 shared their charge with a band, or had no bond to hold it", "its_anions": [{"atom": "N", "its_metals_(and_how_many_O_each_has)": "Ga at 1.91 Å (4 O), Ga at 1.95 Å (4 O), In at 2.24 Å (4 O)", "Bader_charge_e": -1.13, "spin": 0.79}], "atoms_with_at_least_0.1_of_the_hole's_spin": [{"atom": "N", "its_metals_(and_how_many_O_each_has)": "Ga at 1.91 Å (4 O), Ga at 1.95 Å (4 O), In at 2.24 Å (4 O)", "Bader_charge_e": -1.13, "spin": 0.79, "is_the_defect's_own_atom": true}], "from_the_chosen_site_Å": 0.09, "film's_change": {"furthest_move": "O by 0.48 Å", "bonds_made": "1 Zn–O"}, "atoms_within_3.5_Å_xyz": "N 0.00 0.00 0.00; Ga -1.15 1.24 0.88; Ga -0.55 -0.18 -1.87; In 1.56 -1.44 0.71; O -2.04 -1.13 -1.05; O 1.10 0.99 -2.36; O -1.51 2.39 -0.91; O 1.36 2.66 0.26; O -1.03 0.60 2.76; O 3.00 0.10 0.29; O 0.31 -3.09 0.06; O 0.26 -1.83 -2.51; O -3.05 0.74 1.07; O 1.89 -1.09 2.73; In 0.48 3.10 -1.55", "formation_energy_eV": {"r²SCAN": 4.2, "HSE06": 4.29, "DD-PBE0": 4.29, "HISS": 4.37, "HSE06, relaxed": 4.29}}, {"charge": "−1", "starting_structures": "34", "it_is": "a nitride ion", "its_anions": [{"atom": "N", "its_metals_(and_how_many_O_each_has)": "Ga at 1.84 Å (4 O), Ga at 1.85 Å (3 O), In at 2.14 Å (4 O)", "Bader_charge_e": -1.56}], "from_the_chosen_site_Å": 0.43, "film's_change": {"furthest_move": "O by 1.31 Å", "move_over_0.5_Å": "3 O and 1 Zn", "bonds_broken": "1 Ga–O", "bonds_made": "1 In–O, 1 Ga–O and 1 Zn–O"}, "atoms_within_3.5_Å_xyz": "N 0.00 0.00 0.00; Ga -0.82 1.39 0.90; Ga -0.07 0.13 -1.84; In 1.72 -1.05 0.72; O 0.66 -2.86 0.14; O 0.53 -1.59 -2.43; O -0.66 0.78 2.81; O 1.47 1.22 -2.32; O -1.22 2.63 -0.89; O -2.75 1.00 1.17; In -1.04 -2.67 -1.35; O -2.73 -1.64 -0.74; O -1.58 0.69 -2.81; O 3.30 0.35 0.33; O 1.73 2.93 0.27", "its_own_atoms'_wavenumbers_cm⁻¹": [748, 648, 277], "highest_filled_Kohn–Sham_level,_where_it's_over_the_valence_edge_and_lies_at_the_defect,_from_the_conduction_edge_eV": {"r²SCAN": -0.19, "HSE06": -0.98, "DD-PBE0": -1.75, "HISS": -1.76, "HSE06, relaxed": -1.07}, "formation_energy_eV": {"r²SCAN": 4.67, "HSE06": 4.53, "DD-PBE0": 4.2, "HISS": 4.38, "HSE06, relaxed": 4.49}, "of_which_the_images'_correction_in_r²SCAN_eV": 0.06, "to_add_for_a_free_energy_eV": {"against": "1 bar of N₂ and 0.2 bar of O₂", "100 °C": -0.06}}], "between_the_charges'_forms_in_r²SCAN_Å": {"+1 and 0": 1.4, "+1 and −1": 1.0, "0 and −1": 0.4}, "levels_from_the_conduction_edge_eV": {"(+1/−1)": {"r²SCAN": 0.26, "HSE06": 0.14, "DD-PBE0": -0.2, "HISS": -0.24, "HSE06, relaxed": 0.11}, "(+1/0)": {"r²SCAN": 0.05, "HSE06": 0.04, "DD-PBE0": -0.31, "HISS": -0.48, "HSE06, relaxed": 0.01}, "(0/−1)": {"r²SCAN": 0.46, "HSE06": 0.24, "DD-PBE0": -0.09, "HISS": 0.01, "HSE06, relaxed": 0.2}}, "those_levels_over_the_valence_edge_eV": {"(+1/−1)": {"r²SCAN": 1.21, "HSE06": 2.14, "DD-PBE0": 2.59, "HISS": 2.66, "HSE06, relaxed": 2.17}, "(+1/0)": {"r²SCAN": 1.0, "HSE06": 2.03, "DD-PBE0": 2.47, "HISS": 2.42, "HSE06, relaxed": 2.08}, "(0/−1)": {"r²SCAN": 1.41, "HSE06": 2.24, "DD-PBE0": 2.7, "HISS": 2.9, "HSE06, relaxed": 2.27}}, "correlation_energy_U,_the_second_electron's_level_less_the_first's_eV": {"r²SCAN": 0.41, "HSE06": 0.2, "DD-PBE0": 0.23, "HISS": 0.49, "HSE06, relaxed": 0.19}, "stablest_of_these_charges_at_the_conduction_edge,_before_any_hop": {"r²SCAN": "+1", "HSE06": "+1", "DD-PBE0": "−1", "HISS": "0", "HSE06, relaxed": "+1"}, "those_methods_agree_on_it": false, "formation_energy_of_this_site's_bare_vacancy,_before_any_settling_elsewhere,_by_charge_eV": {"+2": {"r²SCAN": 1.12, "HSE06": 1.14, "DD-PBE0": 1.83, "HISS": 1.98, "HSE06, relaxed": 1.19}, "0": {"r²SCAN": 3.75, "HSE06": 3.54, "DD-PBE0": 3.58, "HISS": 4.03, "HSE06, relaxed": 3.52}}, "energy_of_filling_it_from_½N₂,_with_electrons_at_the_conduction_edge_eV": {"from charge 0 to −1": {"r²SCAN": 0.92, "HSE06": 0.99, "DD-PBE0": 0.62, "HISS": 0.35, "HSE06, relaxed": 0.97}, "from charge +2 to −1": {"r²SCAN": 3.55, "HSE06": 3.39, "DD-PBE0": 2.38, "HISS": 2.4, "HSE06, relaxed": 3.3}}, "notes": ["At charge −1, in r²SCAN, the highest filled level lies over the conduction edge or within 0.3 eV of it, so in a larger cell the band may take its electrons."], "note_on_the_runs": "A run of rough relaxations has up to four, with the time of all and the steps of the longest.", "run_times": ["rough r²SCAN relaxations of a search, in our DFT code, 35 runs (168 atoms): 95 to 2,154 s each on 4 vCPUs (AMD EPYC, Intel Xeon).", "relaxations with a learned potential, and not DFT, 2 runs (168 atoms): 7 s each on one shared H100.", "r²SCAN relaxation and single point, in our DFT code, 5 runs (168 atoms): 200 to 689 s each on 8 vCPUs (AMD EPYC, Intel Xeon).", "single points in HSE06, DD-PBE0, HISS, with the search for lower states, in our DFT code, 3 runs (168 atoms): 38 to 96 s each on one H100.", "HSE06 relaxation and single point, in our DFT code, 3 runs (168 atoms): 23 to 42 s each on one H100.", "r²SCAN force constants by finite differences, in our DFT code, 3 runs (168 atoms): 173 to 715 s each on 8 vCPUs (AMD EPYC, Intel Xeon).", "the molecule N₂ in each method, with its modes, in our DFT code (2 atoms): 130 s on 8 vCPUs (AMD EPYC).", "the molecule O₂ in each method, in our DFT code (2 atoms): 46 s on one H200.", "rough r²SCAN relaxations of a search, in our DFT code (168 atoms): 62 s on 8 vCPUs (AMD EPYC).", "single points in HSE06, DD-PBE0, HISS, with the search for lower states, in our DFT code (168 atoms): 39 s on one H200.", "HSE06 relaxation and single point, in our DFT code (168 atoms): 23 s on one H200.", "single points in r²SCAN, HSE06, DD-PBE0, HISS, with the search for lower states, in our DFT code (168 atoms): 119 s on one H200.", "single points in HSE06, with the search for lower states, in our DFT code (168 atoms): 42 s on one H200."]}